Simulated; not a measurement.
{"formula": "TiTa2Mn3", "space_group": "P4/mmm", "property": "electric field gradients and quadrupole couplings", "method": {"name": "r²SCAN", "program": "dft", "known_error": "In our tests on 74 crystals, none a known magnet or with a U, 83 quadrupole couplings lay typically 10% from the measured ones, but small ones can be far off, and in four salts with nearly degenerate d orbitals Fe's Mössbauer splittings were mostly 1.6 to 3 times too large."}, "notes": ["The gradients are for atoms at rest. Vzz is the tensor's principal value of largest size. A coupling is the size of eQVzz/h, for the isotope's tabulated quadrupole moment Q (Stone, IAEA, INDC(NDS)-0833, 2021). A site's number counts its element's sites in the structure's order.", "Spin–orbit coupling is left out, which can move the gradients at and beside Ta. In our tests it moved some heavy elements' by next to nothing, and Bi's in Bi₂Se₃ by over half.", "The gradients are those of the magnetic state, whose order, uneven filling of the orbitals or slight distortion can give a site a gradient or an asymmetry that the structure's symmetry forbids. Where it makes a site's atoms differ, the largest is given. An NQR line leaves out the hyperfine field of that order, which would split it.", "The remaining notes are on the crystal's structure and ground state.", "r²SCAN can give a metal moments that are too large, or that the real one lacks, and can choose the wrong order."], "caution": "Some of these results are doubtful; see the notes after them.", "values": {"sites": {"Ti": {"Vzz_1e21_V_per_m2": -0.56, "asymmetry": 0.0, "isotope": "49Ti", "quadrupole_coupling_size_MHz": 3.37, "highest_NQR_line_MHz": 0.722}, "Ta": {"Vzz_1e21_V_per_m2": 2.08, "asymmetry": 0.0, "isotope": "181Ta", "quadrupole_coupling_size_MHz": 159, "highest_NQR_line_MHz": 34.1}, "Mn1": {"Vzz_1e21_V_per_m2": -0.21, "asymmetry": 0.0, "Vzz_axis": "along c", "isotope": "55Mn", "quadrupole_coupling_size_MHz": 1.69, "highest_NQR_line_MHz": 0.508}, "Mn2": {"Vzz_1e21_V_per_m2": -0.03}}}, "structure": {"cell": {"a": 3.025, "c": 9.049}, "sites": [["Ti", "1a", 0, 0, 0], ["Ta", "2g", 0, 0, 0.3301], ["Mn", "1d", 0.5, 0.5, 0.5], ["Mn", "2h", 0.5, 0.5, 0.1658]], "relaxed_in": "r²SCAN", "starting_structure": "a calculated one from the Alexandria database"}, "ground_state": {"method": "r²SCAN", "program": "dft", "energy_above_hull_meV_per_atom": 12, "magnetic_order": "ferrimagnetic"}, "notes_on_the_results": {"notes": ["At Mn1, a coarser mesh of k-points changes the gradient by 11%.", "At Mn2, a coarser mesh of k-points changes the gradient by 40%.", "By Löwdin's projections, Mn1's d orbitals hold 5.99 electrons, and dxy + dx²−y² − (dxz + dyz)/2 − dz² is +0.01, with z along the axis of Vzz; Mn2's d orbitals hold 6.00 electrons, and dxy + dx²−y² − (dxz + dyz)/2 − dz² is −0.01, with z along the axis of Vzz. These counts move charge from anions to cations, so they compare only between sites with like neighbours, and to about 0.03 electron. A positive imbalance makes Vzz more positive, but uneven p orbitals, which aren't counted, often outweigh it.", "At Ti and Ta, a coarser mesh of k-points may change the gradient by up to a quarter, or by 0.04 × 10²¹ V/m² where it is small.", "At Mn2 the asymmetry comes out as 0.00, with Vzz along c, and 55Mn's coupling and highest NQR line as 0.223 and 0.067 MHz. Only Vzz is given as a value, and it shows only that the gradient is near zero, since in a metal so small a one may be mostly the k-mesh's noise."]}, "run_times": {"this_property": ["r²SCAN single point with electric field gradients, 2 runs (6 atoms, spin-polarised): 37 s (2,250 k-points) and 57 s (4,704 k-points) on 16 vCPUs (AMD EPYC).", "r²SCAN single point (6 atoms, 1,024 k-points, spin-polarised): 60 s on 4 vCPUs (AMD EPYC).", "Together these used 29 vCPU-minutes."]}}